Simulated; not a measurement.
{"formula": "BiScO3", "space_group": "Pnma", "property": "point defect", "of": {"defect": "O vacancy", "site": ["O", "8d", 0.015, 0.6543, 0.4661]}, "method": {"name": "r²SCAN supercell at one k-point, searched from several starting structures in PBEsol, corrected for its size, and set against HSE06's band edges", "program": "VASP 6.6.1, with our DFT code for the band edges and the permittivity, and pydefect 0.10.1 for the correction", "known_error": "Seven anion vacancies' levels were 0.6 eV from measured ones on average; formation energies were 0.5 eV off for Schottky and Frenkel pairs, nearly all in halides, and a like calculation of neutral oxygen vacancies was 0.8 eV off."}, "notes": ["The band edges are HSE06's, by our DFT code, 3.9 eV apart. Aligned by the mean electrostatic potential, HSE06's valence-band top lies 0.48 eV below r²SCAN's, and its conduction-band bottom 0.19 eV above r²SCAN's, whose gap is 3.22 eV with the supercell's settings. These values leave out spin–orbit coupling, which narrows the ground state's gap by 0.28 eV. Unless it is said below, a deep level stays put while those edges move, so its depth changes by that edge's shift.", "The remaining notes are on the crystal's structure and ground state.", "With spin–orbit coupling a gap in r²SCAN is usually too narrow, so it needn't be nearer the real one than the gap without."], "caution": "Some of these results are doubtful; see the notes after them.", "values": {"stable_charges": null, "transition_levels": null, "formation_energy_with_fermi_level_at_valence_band_top_eV": null, "formation_energy_with_fermi_level_in_mid_gap_eV": null}, "structure": {"cell": {"a": 11.66, "b": 16.195, "c": 5.834}, "sites": [["Bi", "4c", 0.111, 0.25, 0.1883], ["Bi", "4c", 0.3792, 0.25, 0.8206], ["Bi", "8d", 0.1349, 0.0007, 0.321], ["Sc", "8d", 0.1212, 0.1251, 0.7542], ["Sc", "8d", 0.1285, 0.6247, 0.7509], ["O", "4c", 0.1626, 0.25, 0.8207], ["O", "4c", 0.3255, 0.25, 0.1829], ["O", "8d", 0.0092, 0.1482, 0.0369], ["O", "8d", 0.015, 0.6543, 0.4661], ["O", "8d", 0.0815, 0.5007, 0.6852], ["O", "8d", 0.233, 0.1043, 0.4671], ["O", "8d", 0.2551, 0.0927, 0.9731]], "relaxed_in": "r²SCAN", "starting_structure": "a measured one from the Crystallography Open Database"}, "ground_state": {"method": "r²SCAN", "program": "our DFT code", "energy_above_hull_meV_per_atom": 25, "magnetic_order": "none"}, "notes_on_the_results": {"notes": ["Charges from +2 to 0 were calculated, in a supercell of 160 atoms whose images lie 11.7 Å apart. There, at one mean-value k-point, away from Γ, VASP relaxed eight defect structures with PBEsol, and then, with r²SCAN, the best at each charge that the defect held. A relaxation stops, often at its first step in the second functional, once it is predicted to gain under 4 meV more in the first or 8 meV in the second, and that gain is counted. One that runs out of steps may have up to 50 meV left. The size correction (after Kumagai and Oba) uses a static permittivity of 21 to 62 by axis. Of three sites it is on the one that is lowest at a charge of +2, by 0.37 and 0.45 eV in PBEsol. Its other charges were started only there, and on another site its levels may differ. Of the seven sites that O has, only three were calculated.", "The defect's levels aren't settled, since the perfect crystal itself gains by the distortion that the defect sets off.", "What follows is what came out all the same, and none of it is settled. Started from the distortion around one of the defect's states, the perfect supercell falls by 0.11 eV in PBEsol, and each state's energy may hold a gain of that kind. As the Fermi level rises through the gap, the defect's charge goes from +2 to 0. (+2/0) lies 2.72 eV above the valence-band top and 1.17 eV below the conduction-band bottom. It takes more than one electron at once, but there the charge +1 lies 0.08 eV higher, so near that a negative U isn't shown.", "At a charge of +2, its 2 nearest Sc (at first 2.10 to 2.18 Å away) move about 0.2 Å outwards, and its nearest Bi (at first 2.16 Å away) moves about 0.35 Å outwards. At a charge of 0, its 2 nearest Sc (at first 2.10 to 2.18 Å away) move about 0.1 Å outwards, and its nearest Bi (at first 2.16 Å away) moves about 0.35 Å inwards.", "Formation energy, not settled: 0.88 eV with the Fermi level in mid-gap (−3.02 eV at the valence-band top and 2.43 eV at the conduction-band bottom), under the conditions of growth that favour the defect most, with a chemical potential, counted from the element at 0 K, of −2.14 eV for O, in equilibrium with elemental Bi and solid Bi₂O₃ from the Materials Project. Under the conditions that favour it least, it costs 1.04 eV more. Where the energy is below zero, the defect would form until it had moved the Fermi level. These energies put the crystal 25 meV per atom above its competing phases of other formulas, which is within the functional's error, so it is taken as level with them, which narrows the chemical potentials' range or fixes them.", "At a charge of 0 the defect can capture a hole from the valence-band top, which frees 2.64 eV. Its luminescence isn't settled, since its levels aren't, so these numbers are only for information. The atoms then move, by 10.6 amu^½ Å in mass-weighted distance, and give 0.87 eV to phonons, so the emission peaks at 1.77 eV. Of that relaxation, 0.23 eV is the correction for the cell's size, mostly for the ions' polarisation beyond it. The motion and its forces are only those within the cell. By the forces that set off that motion, the phonons' mean energy is 47 meV, and so the Huang–Rhys factor is 19. That makes the band 0.48 eV wide at half its height in the cold, and 0.56 eV at 300 K. The two states' parabolas cross 0.90 eV up, which is the classical barrier to capture without light. Any error in HSE06's gap passes into these energies. This capture is at the level (+1/0), 2.64 eV above the valence-band top and 1.25 eV below the conduction-band bottom. That isn't among the levels above, since the state at a charge of +1 misses being stable by 0.08 eV where it comes nearest. In that state, with one unpaired electron and 49% of the atoms' spin on one Bi, its 2 nearest Sc (at first 2.10 to 2.18 Å away) move about 0.15 Å outwards, and its nearest Bi (at first 2.16 Å away) moves about 0.1 Å inwards.", "No run was made at a negative charge, since the search stops where PBEsol shows no level of the defect's own for more electrons, so such a state isn't ruled out.", "The remaining notes are on the crystal's structure and ground state.", "The ground state's band edges weren't searched for again with spin–orbit coupling, so its gap with that may be too wide.", "Without spin–orbit coupling, a wide gap in r²SCAN of an oxide of Bi is typically within about 10% of the measured edge of absorption."]}, "run_times": {"this_property": ["Our DFT code, r²SCAN single point (80 atoms, 8 k-points): 17 s on 16 vCPUs (AMD EPYC).", "Our DFT code, HSE06 single point (80 atoms, 4 k-points): 3.0 min on 32 vCPUs (AMD EPYC).", "Our DFT code, r²SCAN single point with band energies (80 atoms, 20 k-points, bands at 4 k-points): 34 s on 16 vCPUs (AMD EPYC).", "Our DFT code, r²SCAN DFPT Γ-point phonons, permittivity and Born charges with their ground state (80 atoms, 8 k-points, further k-points of its own for the field's response): 9.0 min on 16 vCPUs (AMD EPYC).", "Our DFT code, r²SCAN DFPT Γ-point phonons with their ground state (80 atoms, 40 k-points): 31 min on 16 vCPUs (AMD EPYC).", "pydefect, finite-size charge corrections, 10 runs: 2 to 4 s each on 4 vCPUs (AMD EPYC), summing to 31 s.", "Its runs, timed or not, include those on the perfect crystal, and any on an element, but not those behind its hull of competing phases."]}}